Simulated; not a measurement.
{"formula": "Mg3TiPd12", "space_group": "P4/mmm", "property": "electric field gradients and quadrupole couplings", "method": {"name": "r²SCAN", "program": "our DFT code", "known_error": "In our tests on 74 crystals, 83 quadrupole couplings of various elements lay typically 10% from the measured ones, and within 25% four times in five, though small ones can be far off."}, "notes": ["The gradients are for atoms at rest. Vzz is the tensor's principal value of largest size. A coupling is the size of eQVzz/h, for the isotope's tabulated quadrupole moment Q (Stone, IAEA, INDC(NDS)-0833, 2021). A site's number counts its element's sites in the structure's order."], "caution": "Some of these results are doubtful; see the notes after them.", "structure": {"cell": {"a": 3.919, "c": 15.714}, "sites": [["Mg", "1a", 0, 0, 0], ["Mg", "2g", 0, 0, 0.2507], ["Ti", "1b", 0, 0, 0.5], ["Pd", "1c", 0.5, 0.5, 0], ["Pd", "1d", 0.5, 0.5, 0.5], ["Pd", "2h", 0.5, 0.5, 0.2525], ["Pd", "4i", 0, 0.5, 0.1258], ["Pd", "4i", 0, 0.5, 0.3796]], "relaxed_in": "r²SCAN", "starting_structure": "a calculated one from the Alexandria database"}, "values": {"sites": {"Mg1": {"Vzz_1e21_V_per_m2": 0.05, "asymmetry": 0.0, "isotope": "25Mg", "quadrupole_coupling_size_MHz": 0.246, "highest_NQR_line_MHz": 0.074}, "Mg2": {"Vzz_1e21_V_per_m2": 0.14, "asymmetry": 0.0, "isotope": "25Mg", "quadrupole_coupling_size_MHz": 0.668, "highest_NQR_line_MHz": 0.2}, "Ti": {"Vzz_1e21_V_per_m2": -0.29, "asymmetry": 0.0, "Vzz_axis": "along c", "isotope": "49Ti", "quadrupole_coupling_size_MHz": 1.72, "highest_NQR_line_MHz": 0.368}, "Pd1": {"Vzz_1e21_V_per_m2": -3.84, "asymmetry": 0.0, "isotope": "105Pd", "quadrupole_coupling_size_MHz": 61.2, "highest_NQR_line_MHz": 18.4}, "Pd2": {"Vzz_1e21_V_per_m2": -7.5, "asymmetry": 0.0, "isotope": "105Pd", "quadrupole_coupling_size_MHz": 120, "highest_NQR_line_MHz": 35.9}, "Pd3": {"Vzz_1e21_V_per_m2": -3.58, "asymmetry": 0.0, "isotope": "105Pd", "quadrupole_coupling_size_MHz": 57.2, "highest_NQR_line_MHz": 17.1}, "Pd4": {"Vzz_1e21_V_per_m2": -3.52, "asymmetry": 0.55, "isotope": "105Pd", "quadrupole_coupling_size_MHz": 56.2, "highest_NQR_line_MHz": 16.0}, "Pd5": {"Vzz_1e21_V_per_m2": -6.3, "asymmetry": 0.03, "isotope": "105Pd", "quadrupole_coupling_size_MHz": 100, "highest_NQR_line_MHz": 30.1}}}, "ground_state": {"method": "r²SCAN", "program": "our DFT code", "energy_above_hull_meV_per_atom": 10, "magnetic_order": "none"}, "notes_on_the_results": {"notes": ["The gradient at Pd1, Pd2, Pd3, Pd4 and Pd5 is what is left of large parts that cancel. In our repeats of gradients over 0.3 × 10²¹ V/m² that passed our other checks, our DFT code's and VASP's sizes differed by over a quarter at 3 of 36 sites of Pd and 12 of 55 of Pt.", "At Mg1, Mg2, Pd1, Pd2, Pd3, Pd4 and Pd5, a coarser mesh of k-points may change the gradient by up to a quarter, or by 0.04 × 10²¹ V/m² where it is small."]}, "run_times": {"this_property": ["Our DFT code, r²SCAN single point with electric field gradients (16 atoms, 768 k-points): 23 s on 16 vCPUs (AMD EPYC).", "Our DFT code, r²SCAN single point with electric field gradients (16 atoms, 392 k-points): 35 s on 4 vCPUs (AMD EPYC).", "Together these used 8.5 vCPU-minutes."]}}